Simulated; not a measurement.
{"formula": "Ba3Nb2O8", "space_group": "R-3m", "property": "relaxed structure and formation energy", "method": {"name": "r²SCAN", "program": "dft", "known_error": "On oxides and halides in our tests, it missed measured formation enthalpies by 0.07 eV per atom and volumes by 1% on average. Its competing phases and elements may have used one too. Put on one zero, their energies agreed within 0.13 meV per atom in nine of ten, but about one magnetic run in fifty ended in another state."}, "notes": ["A learned potential took the relaxation's first steps, and DFT finished it. No distortion of lower symmetry was looked for, except any that an order of spins or orbitals brings, so the crystal may be unstable against one.", "The hull is built from a list of measured and predicted phases of these elements, in the same method. Most of those were relaxed by a learned potential and then loosely by DFT, which in a few left the potential's cell as it was.", "In our tests the cohesive energies of 22 transition metals missed by 0.4 eV per atom on average, and a compound carries its elements' errors in proportion.", "A label such as Ba1 counts that element's sites, in the structure's order.", "The formation energy is relative to bcc Ba, bcc Nb and O₂ molecules.", "Our list of phases has no other structure of this formula, so none was compared.", "In a wide-gap oxide of Ti, V, Nb, Ta, Mo or W, the gap in r²SCAN is typically 0 to 15% below the measured edge of absorption, by our tests."], "values": {"formation_energy_eV_per_atom": -3.161, "energy_above_hull_meV_per_atom": 24, "cohesive_energy_eV_per_atom": 6.37, "band_gap_eV": 5.27, "gap_is_direct": false, "least_direct_gap_eV": 5.39, "density_g_per_cm3": 5.32, "volume_Å3_per_atom": 17.43, "magnetic_order": "none", "dimensions_of_bonding": 3, "is_polar": false, "nearest_neighbours_Å": {"Nb–O": 1.84, "Ba–O": 2.57}, "neighbours": {"Ba1": "12 O (6 at 2.78 and 6 at 3.51 Å) [distorted BaO₁₂ icosahedron]", "Ba2": "10 O (1 at 2.57, 3 at 2.73 and 6 at 3.11 Å)", "Nb": "4 O (1 at 1.84 and 3 at 1.85 Å) [NbO₄ tetrahedron]", "O1": "1 Nb at 1.84 Å and 4 Ba (1 at 2.57 and 3 at 3.51 Å)", "O2": "1 Nb at 1.85 Å and 4 Ba (1 at 2.73, 1 at 2.78 and 2 at 3.11 Å)"}, "shortest_distances_of_other_pairs_Å": {"Ba–Nb": 3.74, "Ba–Ba": 3.77}, "lowest_mixture_of_other_formulas": [{"formula": "Ba5Nb4O15", "space_group": "P-3m1", "share_of_atoms": 0.615, "formation_energy_eV_per_atom": -3.21, "structure_is_from": "the Materials Project"}, {"formula": "Ba4Nb2O9", "space_group": "P6_3/m", "share_of_atoms": 0.385, "formation_energy_eV_per_atom": -3.145, "structure_is_from": "the Materials Project"}], "energy_above_that_mixture_meV_per_atom": 24}, "measured": ["Measured at an unlisted temperature: a = 6.048 Å and c = 21.289 Å (Vanderah et al., Journal of Alloys and Compounds 346, 116, 2002; COD 1532152). The relaxed volume is 0.8% larger. In the measured cell, the relaxed fractional coordinates put every atom within 0.04 Å of its measured place.", "Measured: volume 17.29 Å³/atom (diffraction)."], "structure": {"cell": {"a": 6.06, "c": 21.367}, "sites": [["Ba", "3a", 0, 0, 0], ["Ba", "6c", 0, 0, 0.1993], ["Nb", "6c", 0, 0, 0.4055], ["O", "6c", 0, 0, 0.3196], ["O", "18h", 0.1663, 0.8337, 0.5655]], "relaxed_in": "r²SCAN", "before_relaxation": {"source": "a measured one from the Crystallography Open Database", "space_group": "R-3m", "cell": {"a": 6.048, "c": 21.289}, "sites": [["Ba", "3a", 0, 0, 0], ["Ba", "6c", 0, 0, 0.1999], ["Nb", "6c", 0, 0, 0.4052], ["O", "6c", 0, 0, 0.3178], ["O", "18h", 0.1653, 0.8347, 0.5652]]}}, "notes_on_the_results": {"notes": ["Through its 12 O, Ba1 shares faces with 8 Ba, and edges with 6 Ba and 6 Nb. Through its 10 O, Ba2 shares faces with 7 Ba, edges with 3 Nb, and corners with 6 Ba and 4 Nb. Through its 4 O, Nb shares edges with 6 Ba, and corners with 4 Ba.", "The relaxed crystal is itself among the listed phases, one from the Materials Project, and the Materials Project or the COD lists a sample in its space group.", "No moments survive from a start with parallel spins.", "The band gap is indirect, from the zone-boundary point k = (0, 0.5, 1) to Γ. The least direct gap lies at Γ. Here k is in the reciprocal axes of the conventional cell."]}, "run_times": {"relaxation_and_ground_state": ["r²SCAN single point, 2 runs (13 atoms): 8 s (196 k-points) and 9 s (50 k-points, spin-polarised) on 4 vCPUs (Intel Xeon 6975P-C).", "r²SCAN relaxation (13 atoms, 50 k-points, 4 steps): 6 s on 4 vCPUs (AMD EPYC 9R45).", "r²SCAN single point with band energies, 2 runs (13 atoms, 50 k-points): 9 s (bands at 16 k-points) and 11 s (bands at 49 k-points) on 4 vCPUs (Intel Xeon 6975P-C).", "Together these used 2.9 vCPU-minutes."]}}